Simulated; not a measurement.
{"formula": "TlHfTaO6", "space_group": "P4_2nm", "property": "electric field gradients and quadrupole couplings", "method": {"name": "r²SCAN", "program": "dft", "known_error": "In our tests on 74 crystals, 83 quadrupole couplings of various elements lay typically 10% from the measured ones, and within 25% four times in five, though small ones can be far off."}, "notes": ["The gradients are for atoms at rest. Vzz is the tensor's principal value of largest size. A coupling is the size of eQVzz/h, for the isotope's tabulated quadrupole moment Q (Stone, IAEA, INDC(NDS)-0833, 2021). A site's number counts its element's sites in the structure's order.", "Spin–orbit coupling is left out, which can move the gradients at and beside Tl, Hf and Ta. In our tests it moved some heavy elements' by next to nothing, and Bi's in Bi₂Se₃ by over half.", "We haven't compared a gradient at Tl with measurement, so the known error doesn't cover it.", "The remaining notes are on the crystal's structure and ground state.", "The gap in r²SCAN is typically 20 to 30% too narrow, by our tests."], "caution": "Some of these results are doubtful; see the notes after them.", "structure": {"cell": {"a": 4.886, "c": 9.714}, "sites": [["Tl", "2a", 0, 0, 0], ["Hf", "2a", 0, 0, 0.3309], ["Ta", "2a", 0, 0, 0.6665], ["O", "4c", 0.1811, 0.1811, 0.505], ["O", "4c", 0.201, 0.201, 0.8124], ["O", "4c", 0.2128, 0.2128, 0.1788]], "relaxed_in": "r²SCAN", "starting_structure": "a calculated one from the Alexandria database"}, "values": {"sites": {"Tl": {"Vzz_1e21_V_per_m2": 12.2, "asymmetry": 0.55}, "Hf": {"Vzz_1e21_V_per_m2": 12.4, "asymmetry": 0.11, "isotope": "177Hf", "quadrupole_coupling_size_MHz": 1011, "highest_NQR_line_MHz": 216}, "Ta": {"Vzz_1e21_V_per_m2": 12.4, "asymmetry": 0.14, "isotope": "181Ta", "quadrupole_coupling_size_MHz": 949, "highest_NQR_line_MHz": 203}, "O1": {"Vzz_1e21_V_per_m2": 5.81, "asymmetry": 0.36, "Vzz_axis": "at right angles to c (towards a neighbouring Tl)", "isotope": "17O", "quadrupole_coupling_size_MHz": 3.59, "highest_NQR_line_MHz": 1.05}, "O2": {"Vzz_1e21_V_per_m2": 4.68, "asymmetry": 0.97, "isotope": "17O", "quadrupole_coupling_size_MHz": 2.9, "highest_NQR_line_MHz": 0.77}, "O3": {"Vzz_1e21_V_per_m2": 5.31, "asymmetry": 0.84, "Vzz_axis": "at 49° to its shortest bond (to Ta)", "isotope": "17O", "quadrupole_coupling_size_MHz": 3.29, "highest_NQR_line_MHz": 0.893}}}, "ground_state": {"method": "r²SCAN", "program": "dft", "energy_above_hull_meV_per_atom": 50, "magnetic_order": "none"}, "notes_on_the_results": {"notes": ["By Löwdin's projections, O1's p orbital along the axis of Vzz holds 1.56 electrons, and the two across it 1.71 each on average; O2's p orbital along the axis of Vzz holds 1.59 electrons, and the two across it 1.70 each on average; O3's p orbital along the axis of Vzz holds 1.58 electrons, and the two across it 1.70 each on average. These counts move charge from anions to cations, so they compare only between sites with like neighbours, and to about 0.03 electron. In our tests an imbalance of under 0.2 electron followed the gradient poorly.", "Where the asymmetry is near 1, Vzz's sign and axis say little."]}, "run_times": {"this_property": ["r²SCAN single point with electric field gradients (18 atoms, 192 k-points): 43 s on 4 vCPUs (Intel Xeon).", "r²SCAN single point (18 atoms, 192 k-points): 54 s on 4 vCPUs (Intel Xeon).", "Together these used 6.5 vCPU-minutes."]}}